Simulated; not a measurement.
{"formula": "Ba3Hf2O7", "space_group": "I4/mmm", "property": "point defect", "of": {"defect": "Hf vacancy"}, "method": {"name": "HSE06 supercell at one k-point, with the atoms held where r²SCAN left them after a search in PBEsol, and corrected for its size", "program": "VASP 6.6.1, with our DFT code for the band gap and the permittivities, and pydefect 0.10.1 for the correction", "known_error": "This sort of defect wasn't checked systematically, but donors' levels deeper than 0.1 eV were 0.3 eV from measured ones on average, and anion vacancies' 0.5 eV; it binds localised holes less deeply than our study in r²SCAN, by up to 2 eV in the widest gaps."}, "notes": ["Charges from +4 to −4 were calculated, in a supercell of 108 atoms whose images lie 12.5 Å apart. There, at one mean-value k-point, away from Γ, VASP relaxed 76 defect structures with PBEsol, and then, with r²SCAN, the best at each charge that the defect held. A relaxation stops, often at its first step in the second functional, once it is predicted to gain under 4 meV more in the first or 8 meV in the second, and that gain is counted. One that runs out of steps may have up to 50 meV left. The size correction (after Kumagai and Oba) uses a static permittivity of 22 to 34 by axis.", "Only the nearest neighbours are listed, so longer bonds may be left out.", "The remaining notes are on the crystal's structure and ground state.", "The gap in r²SCAN is typically 20 to 30% too narrow, by our tests."], "caution": "Some of these results are doubtful; see the notes after them.", "structure": {"cell": {"a": 4.174, "c": 21.815}, "sites": [["Ba", "2a", 0, 0, 0], ["Ba", "4e", 0, 0, 0.1861], ["Hf", "4e", 0, 0, 0.4032], ["O", "2b", 0, 0, 0.5], ["O", "4e", 0, 0, 0.3078], ["O", "8g", 0, 0.5, 0.0958]], "relaxed_in": "r²SCAN", "starting_structure": "a calculated one from the Materials Project"}, "values": {"host_band_gap_eV": 5.19, "stable_charges": null, "transition_levels": [{"charges": "+2/0", "above_valence_band_eV": null, "below_conduction_band_eV": null}, {"charges": "0/-3", "above_valence_band_eV": null, "below_conduction_band_eV": null}, {"charges": "-3/-4", "above_valence_band_eV": 1.71, "below_conduction_band_eV": 3.48}]}, "ground_state": {"method": "r²SCAN", "program": "our DFT code", "energy_above_hull_meV_per_atom": 0, "magnetic_order": "none"}, "notes_on_the_results": {"notes": ["VASP then ran HSE06 on six of the defect's structures and on the perfect cell, with the atoms held. Those are the states that were stable in r²SCAN or might become so, and the hybrid hasn't tested any other charge. The valence-band top is the perfect cell's highest level, moved by r²SCAN's step from its k-point to the true top, and the gap of 5.2 eV is HSE06's by our DFT code. These values leave out spin–orbit coupling, which narrows the ground state's gap by 0.04 eV.", "As the Fermi level rises through the gap, the defect's charge seems to go from +2 to 0, then −3, then −4. (+2/0) isn't settled: at a charge of +1, its electron might trap itself in so polar a crystal, and no distortion that would trap it was calculated. Whatever that state's energy, the charges +2 and 0 cross 1.09 eV above the valence-band top and 4.10 eV below the conduction-band bottom. The charge of 0 may not be stable at all, since the state at a charge of +1 may lie lower. (0/−3) isn't settled: at a charge of −2, a further hole may well be held like the one before it, but this method can't show by how much. Whatever that state's energy, the charges −1 and −3 cross 1.47 eV above the valence-band top and 3.72 eV below the conduction-band bottom. The charge of 0 may not be stable at all, since the state at a charge of −2 may lie lower. (−3/−4) lies 1.71 eV above the valence-band top and 3.48 eV below the conduction-band bottom.", "Counting from the valence-band top, the study from r²SCAN's energies, in the same gap, has (+2/0) unsettled at 1.02 eV; (0/−3) unsettled at 1.32 eV; (−3/−4) at 2.01 eV. That study's energy at a charge of −3 isn't plain r²SCAN's, whose self-interaction tends to spread a carrier. The trapped hole's energy is taken from its orbital, as calculated in the same structure without that carrier. Not all of that study's levels are settled.", "At a charge of −4, its 6 nearest O (at first 2.08 to 2.11 Å away) move by 0.1 to 0.4 Å outwards. At a charge of −3, with one unpaired electron and 85% of the atoms' spin on one O, its 6 nearest O (at first 2.08 to 2.11 Å away) move by 0.1 to 0.4 Å outwards. At a charge of 0, one O atom nearby moves 1.9 Å, into the empty site, and then has 2 O at 1.49 Å. At a charge of +2, one O atom nearby moves 1.9 Å, into the empty site, and then has 2 O at 1.42 to 1.51 Å, while one other O atom moves 1.3 Å, and 4 atoms have between them formed 3 O–O bonds of 1.42 to 1.51 Å.", "At a charge of −1, HSE06 leaves a force of 1.7 eV/Å, net of any in the perfect cell, on an atom of a localised state that misses being stable by 0.05 eV, so that state might gain up to some tenths of an eV by relaxing. With self-interaction taken out, the study in r²SCAN traps a hole 2.01 eV from the valence-band top, at a charge of −3. Methods can differ by half an eV or more on such a carrier, even on one structure.", "At a charge of 0 at least one starting structure didn't settle, or rearranged the whole cell, and is left out. At a charge of −2 or above, the vacancy's holes can bond the anions around it in many ways. So further starting structures brought those anions together, or moved one towards the empty site. The most promising new structures, if any, were also relaxed in r²SCAN, and count where it finds them clearly lower. A still lower one isn't ruled out.", "These further numbers aren't settled. By HSE06's own states, at +2, 0, −1, −3 and −4, (0/−3) lies 1.50 eV above the valence-band top.", "In r²SCAN another spin lay about as low at a charge of +2. The hybrid wasn't run with that spin, so such a charge may be more stable than it seems here.", "HSE06 often makes so wide a gap too narrow, by a few tenths of an eV or, in the widest, by over 2 eV, so levels may lie further from one edge or both than is given, and one just inside the true gap may be missed."]}, "run_times": {"this_property": ["Our DFT code, r²SCAN single point (12 atoms, 64 k-points): 14 s on 4 vCPUs (AMD EPYC 7R43).", "Our DFT code, HSE06 single point with band energies (12 atoms, 25 k-points, bands at 5 k-points): 24 s on 16 vCPUs (AMD EPYC).", "Our DFT code, r²SCAN single point with band energies (12 atoms, 147 k-points, bands at 4 k-points): 14 s on 4 vCPUs (Intel Xeon Platinum 8488C).", "Our DFT code, r²SCAN DFPT Γ-point phonons, permittivity and Born charges with their ground state (12 atoms, 64 k-points, further k-points of its own for the field's response): 27 s on 16 vCPUs (Intel Xeon).", "pydefect, finite-size charge corrections, 84 runs: 2 to 9 s each on 4 vCPUs, summing to 3.5 min.", "Its runs, timed or not, include those on the perfect crystal, and the semilocal search for the defect's structures."]}}